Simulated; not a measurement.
{"formula": "Y3MnGa3Ge2", "space_group": "P-62m", "property": "altermagnetism and spin splitting", "method": {"name": "r²SCAN", "program": "dft", "known_error": "Its classing of a given order agreed with a second analysis for all 137 antiferromagnets in our tests, so it is as sure as the calculated order and structure."}, "notes": ["The remaining notes are on the crystal's structure and ground state.", "r²SCAN can give a metal moments that are too large, or that the real one lacks, and can choose the wrong order."], "structure": {"cell": {"a": 7.027, "c": 4.158}, "sites": [["Y", "3f", 0.4131, 0, 0], ["Mn", "1a", 0, 0, 0], ["Ga", "3g", 0.7645, 0, 0.5], ["Ge", "2d", "1/3", "2/3", 0.5]], "relaxed_in": "r²SCAN", "starting_structure": "a calculated one from the Alexandria database"}, "values": {"is_altermagnet": false, "largest_spin_moment_within_a_sphere_μB": 3.41}, "ground_state": {"method": "r²SCAN", "program": "dft", "energy_above_hull_meV_per_atom": 61, "magnetic_order": "antiferromagnetic"}, "notes_on_the_results": {"notes": ["In the calculated order, spins are opposed in all of the Mn–Mn pairs at 4.16 Å. The real crystal's pattern can be another.", "It isn't an altermagnet, since a translation takes one spin's atoms to the other's, which makes the two spins' bands the same at every k-point. None of the orders that were searched is one."]}}